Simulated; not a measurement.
{"formula": "La8CuSn2", "space_group": "C2/m", "property": "relaxed structure and formation energy", "method": {"name": "r²SCAN", "program": "dft", "known_error": "On alloys and other crystals with few anions or none in our tests, it missed measured formation enthalpies by 0.05 eV per atom and volumes by 1.5% on average. Its competing phases and elements may have used any of our builds. Put on one zero, their energies agreed within 0.13 meV per atom in nine of ten, but about one magnetic run in fifty ended in another state."}, "notes": ["The values with spin–orbit coupling rest on a further run, with no atom moved. All the others leave it out.", "The hull is built from a list of measured and predicted phases of these elements, in the same method. Most of those were relaxed by a learned potential and then loosely by DFT, which in a few left the potential's cell as it was.", "In our tests the cohesive energies of 22 transition metals missed by 0.4 eV per atom on average, and a compound carries its elements' errors in proportion.", "The states at the Fermi level are averaged over about 0.1 eV.", "A label such as La1 counts that element's sites, in the structure's order.", "The formation energy is relative to double hcp La, fcc Cu and grey Sn.", "Our list of phases has no other structure of this formula, so none was compared.", "r²SCAN puts grey tin, the reference for Sn, about 0.1 eV per atom too far below white tin, the metal (against the real difference in Mehl et al., arXiv:2010.07168). So a metal's formation energy can be about 0.1 eV too high for each Sn atom, as our fit to measured intermetallics also finds, with a wide scatter. That changes its energy above the hull only where elemental Sn is a competing phase."], "values": {"formation_energy_eV_per_atom": -0.404, "energy_above_hull_meV_per_atom": 32, "cohesive_energy_eV_per_atom": 4.21, "band_gap_eV": 0.0, "states_at_fermi_level_per_eV_per_atom": 0.96, "unenhanced_sommerfeld_coefficient_mJ_per_K2_per_mol_of_atoms": 2.27, "density_g_per_cm3": 6.61, "volume_Å3_per_atom": 32.25, "magnetic_order": "none", "formation_energy_with_spin_orbit_eV_per_atom": -0.405, "band_gap_with_spin_orbit_eV": 0.0, "states_at_fermi_level_with_spin_orbit_per_eV_per_atom": 0.96, "dimensions_of_bonding": 3, "is_polar": false, "nearest_neighbours_Å": {"La–Cu": 3.07, "La–Sn": 3.32}, "neighbours": {"La1": "1 Cu at 3.12 Å, 2 Sn at 3.41 Å and 10 La at 3.45 to 4.15 Å", "La2": "1 Cu at 3.08 Å, 3 Sn (2 at 3.32 and 1 at 3.47 Å) and 7 La at 3.43 to 3.84 Å", "La3": "4 Sn (1 at 3.37, 2 at 3.47 and 1 at 3.81 Å) and 8 La at 3.43 to 4.09 Å", "La4": "2 Cu at 3.07 Å, 6 La at 3.09 to 3.95 Å and 1 Sn at 3.44 Å", "Cu": "8 La (4 at 3.07, 2 at 3.08 and 2 at 3.12 Å) [cube]", "Sn": "10 La at 3.32 to 3.81 Å [1 more La at 4.34 Å]"}, "lowest_mixture_of_other_formulas": [{"formula": "La3Sn", "space_group": "Pm-3m", "share_of_atoms": 0.727, "formation_energy_eV_per_atom": -0.556, "structure_is_from": "the Materials Project"}, {"formula": "La2Cu", "space_group": "Pnma", "share_of_atoms": 0.273, "formation_energy_eV_per_atom": -0.115, "structure_is_by_analogy": true}], "energy_above_that_mixture_meV_per_atom": 32}, "structure": {"cell": {"a": 20.18, "b": 5.293, "c": 6.981, "beta": 107.91}, "sites": [["La", "4i", 0.0884, 0, 0.454], ["La", "4i", 0.1512, 0, 0.9875], ["La", "4i", 0.2821, 0, 0.7004], ["La", "4i", 0.4883, 0, 0.2088], ["Cu", "2a", 0, 0, 0], ["Sn", "4i", 0.3257, 0, 0.272]], "relaxed_in": "r²SCAN", "before_relaxation": {"source": "a calculated one from the Alexandria database", "space_group": "C2/m", "cell": {"a": 20.048, "b": 5.301, "c": 6.991, "beta": 107}, "sites": [["La", "4i", 0.0893, 0, 0.4609], ["La", "4i", 0.1509, 0, 0.9891], ["La", "4i", 0.2841, 0, 0.6965], ["La", "4i", 0.4877, 0, 0.2135], ["Cu", "2a", 0, 0, 0], ["Sn", "4i", 0.3235, 0, 0.2639]]}}, "notes_on_the_results": {"notes": ["DFT reaches this structure both by itself and after a learned potential has taken the relaxation's first steps. No distortion of lower symmetry was looked for, except any that an order of spins or orbitals brings, so the crystal may be unstable against one.", "No lower state came from starting with parallel or opposed spins."]}, "run_times": {"relaxation_and_ground_state": ["The learned potential PET-MAD, first guess at the structure, which DFT may not use (11 atoms): 13 s on 4 vCPUs (AMD EPYC).", "r²SCAN single point, 5 runs (11 atoms): from 18 s (120 k-points, light settings) to 36 s (36 k-points, spin-polarised) on 4 vCPUs (AMD EPYC), summing to 2.1 min.", "r²SCAN single point, 18 runs: from 18 s (11 atoms, 120 k-points, spin-polarised, light settings) to 59 s (22 atoms, 60 k-points, spin-polarised, light settings) on 16 vCPUs (AMD EPYC), summing to 8.5 min.", "r²SCAN relaxation, 6 runs (11 atoms): from 12 s (120 k-points, 2 steps) to 97 s (120 k-points, spin-polarised, 11 steps) on 16 vCPUs (AMD EPYC), summing to 5.7 min.", "r²SCAN single point with band energies (11 atoms, 120 k-points, bands at 180 k-points): 26 s on 16 vCPUs (AMD EPYC).", "r²SCAN single point with density of states (11 atoms, 64 k-points, 512-point k-mesh for the density of states): 24 s on 16 vCPUs (AMD EPYC).", "r²SCAN+SOC single point with density of states (11 atoms, 64 k-points, 512-point k-mesh for the density of states): 98 s on 16 vCPUs (AMD EPYC).", "Together these used 4.6 vCPU-hours."]}}